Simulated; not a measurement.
{"formula": "AgMgAsO4", "space_group": "I-4", "property": "phonon spectrum", "method": {"name": "harmonic phonons by finite displacements in r²SCAN", "program": "The DFT code for the forces and phonopy 4.13 for the dynamical matrices, with our own scripts for the force constants, their interpolation and the sums", "known_error": "In our tests of r²SCAN on insulators without moments, the highest optical frequency at Γ, without any longitudinal shift, was typically 1.3% from the measured one (91 crystals) and the entropy at 298 K 1.2% (62), with nine in ten within about 6 and 4%, but one soft polar mode was 30% too low. Those tests had phonopy's usual interpolation, and not this one, which hasn't been tested against measurement. It's least sure for the softest sound waves, which it can make too stiff or too soft, and so for the displacements, above all in layers, chains or molecules."}, "notes": ["The force constants are from frozen waves at 4 distinct wavevectors, on a superlattice that is at least 10 Å across.", "The LO–TO splitting is from Born charges and ε∞ found by perturbation theory with r²SCAN.", "The optical frequencies at Γ are without the shift of the longitudinal modes.", "The sums over the modes are given whether or not the crystal survives to each temperature, and leave out anharmonicity and thermal expansion.", "An instability between the calculated wavevectors could be missed, as could a weak one to a uniform strain.", "The Debye temperature is that of a Debye spectrum with the same mean frequency, and can lie far from the usual one, which rests on the sound waves.", "Wavevectors q are in the reciprocal axes of the conventional cell.", "The remaining notes are on the crystal's structure and ground state.", "r²SCAN puts Cu's and Ag's filled d levels too high, so such a compound's gap is typically 0.8 to 1.5 eV too narrow, and can close."], "values": {"has_imaginary_modes": false, "highest_frequency_cm-1": 892, "optical_frequencies_at_gamma_cm-1": [69, 89, 89, 174, 174, 299, 302, 337, 337, 346, 363, 472, 498, 498, 822, 839, 839, 849], "highest_longitudinal_frequency_at_gamma_cm-1": 892, "frequencies_at_zone_boundary_cm-1": {"q = (1/2, 0, 1/2)": [34, 54, 69, 91, 98, 120, 166, 188, 251, 282, 321, 334, 354, 399, 477, 497, 546, 831, 844, 857, 876], "q = (1/2, 1/2, 0)": [47, 57, 69, 89, 116, 119, 131, 220, 238, 285, 293, 333, 350, 448, 459, 508, 524, 838, 841, 860, 871], "q = (0, 0, 1)": [49, 49, 56, 106, 106, 163, 163, 174, 211, 303, 318, 318, 362, 422, 475, 522, 522, 842, 842, 855, 888]}, "dispersion_cm-1": {"(ζ, 0, 0)": {"ζ = 0": [0, 0, 0, 69, 89, 99, 174, 175, 299, 302, 337, 346, 351, 363, 472, 498, 557, 822, 839, 849, 892], "ζ = 1/4*": [28, 34, 60, 82, 89, 105, 164, 173, 286, 302, 315, 344, 346, 387, 477, 491, 556, 825, 841, 853, 885], "ζ = 1/2*": [44, 60, 68, 93, 114, 118, 155, 177, 243, 294, 319, 342, 347, 405, 466, 498, 553, 832, 846, 857, 873], "ζ = 3/4*": [51, 58, 66, 94, 114, 140, 159, 185, 216, 294, 321, 334, 355, 417, 460, 515, 540, 839, 846, 855, 879], "ζ = 1": [49, 49, 56, 106, 106, 163, 163, 174, 211, 303, 318, 318, 362, 422, 475, 522, 522, 842, 842, 855, 888]}, "(ζ, ζ, 0)": {"ζ = 0": [0, 0, 0, 69, 89, 99, 174, 175, 299, 302, 337, 346, 351, 363, 472, 498, 557, 822, 839, 849, 892], "ζ = 1/8*": [24, 26, 48, 74, 94, 97, 168, 175, 296, 301, 320, 342, 348, 383, 475, 495, 554, 824, 839, 851, 889], "ζ = 1/4*": [39, 45, 73, 89, 94, 111, 148, 182, 281, 294, 303, 338, 349, 408, 482, 490, 545, 828, 841, 855, 881], "ζ = 3/8*": [44, 59, 68, 89, 111, 125, 129, 202, 254, 288, 296, 335, 350, 431, 472, 499, 532, 834, 842, 859, 874], "ζ = 1/2": [47, 57, 69, 89, 116, 119, 131, 220, 238, 285, 293, 333, 350, 448, 459, 508, 524, 838, 841, 860, 871]}, "(0, 0, ζ)": {"ζ = 0": [0, 0, 0, 83, 89, 89, 174, 174, 302, 335, 337, 337, 363, 390, 472, 498, 498, 839, 839, 849, 892], "ζ = 1/4*": [22, 22, 42, 86, 91, 91, 172, 172, 297, 320, 334, 334, 367, 398, 472, 501, 501, 839, 839, 850, 891], "ζ = 1/2*": [39, 39, 60, 97, 97, 109, 167, 167, 270, 309, 328, 328, 366, 412, 472, 509, 509, 840, 840, 853, 888], "ζ = 3/4*": [47, 47, 58, 104, 104, 148, 163, 163, 235, 305, 321, 321, 363, 420, 474, 518, 518, 841, 841, 855, 888], "ζ = 1": [49, 49, 56, 106, 106, 163, 163, 174, 211, 303, 318, 318, 362, 422, 475, 522, 522, 842, 842, 855, 888]}}, "density_of_states": {"bin_width_cm-1": 50, "percent_of_modes": [5, 15, 10, 7, 3, 7, 10, 5, 4, 7, 7, 0, 0, 0, 0, 0, 10, 9]}, "mean_frequency_cm-1": 367, "mean_frequency_by_element_cm-1": {"Ag": 74, "Mg": 347, "As": 322, "O": 456}, "debye_temperature_of_the_mean_frequency_K": 703, "widest_gap_cm-1": 265, "branch_groups": [{"branches": 17, "range_cm-1": [0, 557], "kinetic_energy_percent": {"O": 50, "Ag": 18, "Mg": 17, "As": 15}}, {"branches": 3, "range_cm-1": [822, 860], "kinetic_energy_percent": {"O": 87, "As": 12}}, {"branches": 1, "range_cm-1": [869, 892], "kinetic_energy_percent": {"O": 82, "As": 18}}], "zero_point_energy_meV_per_atom": 68.2, "vibrational_free_energy_meV_per_atom": {"50 K": 68, "100 K": 65, "200 K": 51, "298 K": 31, "600 K": -68, "1000 K": -254}, "vibrational_entropy_J_per_K_mol_atoms": {"50 K": 3.3, "100 K": 8.3, "200 K": 16.9, "298 K": 23.7, "600 K": 38.4, "1000 K": 50.4}, "isochoric_heat_capacity_J_per_K_mol_atoms": {"50 K": 5.2, "100 K": 9.5, "200 K": 15.3, "298 K": 18.7, "600 K": 22.8, "1000 K": 24.1}, "isochoric_specific_heat_at_298_K_J_per_g_K": 0.482, "mean_on_site_force_constant_N_per_m": {"Ag": 48, "Mg": 206, "As": 801, "O": 270}, "rms_displacement_along_one_axis_at_298_K_Å": {"Ag": 0.146, "Mg": 0.105, "As": 0.098, "O": 0.125}, "rms_displacement_along_one_axis_at_0_K_Å": {"Ag": 0.051, "Mg": 0.054, "As": 0.04, "O": 0.064}, "rms_displacement_by_axis_at_298_K_Å": {"Ag": {"c": 0.174, "perpendicular to c": 0.13}, "Mg": {"c": 0.115, "perpendicular to c": 0.1}, "As": {"c": 0.103, "perpendicular to c": 0.095}, "O": {"c": 0.139, "perpendicular to c": 0.118}}}, "structure": {"cell": {"a": 5.25, "c": 7.857}, "sites": [["Ag", "2a", 0, 0, 0], ["Mg", "2b", 0, 0, 0.5], ["As", "2c", 0, 0.5, 0.25], ["O", "8g", 0.1494, 0.2806, 0.3713]], "relaxed_in": "r²SCAN", "starting_structure": "a calculated one from the Alexandria database"}, "ground_state": {"method": "r²SCAN", "program": "dft", "energy_above_hull_meV_per_atom": 55, "magnetic_order": "none"}, "notes_on_the_results": {"notes": ["For the interpolation, each force constant, apart from the dipoles' part, which is summed by Ewald's method, is shared among its pair's periodic images, with weights that fall as the seventh power of their distance, and the shares are then adjusted to meet Born and Huang's conditions of rotational invariance and zero stress. That leaves the modes at the superlattice's own wavevectors as they were calculated.", "The zone's boundary is listed only where a wave doubles the cell. The softest mode there has 61% of its kinetic energy on Ag, 18% on As and 16% on O, and moves the atoms mostly along c. Ag moves furthest.", "The dispersion's lines are in the reciprocal axes of the conventional cell, and run from Γ up to the wave that doubles the primitive cell. A point with * is interpolated, which is least sure for the lowest branches, and can make a real mode imaginary, or an imaginary one real. At ζ = 0 the longitudinal modes have their shift for that direction."]}, "run_times": {"this_property": ["r²SCAN single point, 13 runs (7 atoms, 6×6×6 k-mesh): 12 to 19 s each on 4 vCPUs (AMD EPYC), summing to 3.5 min.", "r²SCAN single point, 38 runs (14 atoms, 108 k-points): 9 to 18 s each on 16 vCPUs, summing to 6.9 min.", "r²SCAN DFPT permittivity and Born charges with their ground state (7 atoms, 5×5×5 k-mesh, further k-points of its own for the field's response): 24 s on 4 vCPUs (AMD EPYC).", "phonopy, phonon spectrum and thermal properties from given force constants (7 atoms): 4 s on 4 vCPUs (AMD EPYC).", "phonopy, phonon spectrum and thermal properties from given force constants (7 atoms): 23 s on 1 vCPU (Intel Xeon).", "phonopy, phonon density of states from given force constants (7 atoms): 11 s on 1 vCPU (Intel Xeon).", "phonopy, phonon dispersion from given force constants (7 atoms): 1 s on 1 vCPU (Intel Xeon).", "Together these used 2.1 vCPU-hours."]}}